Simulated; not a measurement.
{"formula": "Ta2NiGe", "space_group": "P2_1/m", "property": "electric field gradients and quadrupole couplings", "method": {"name": "r²SCAN", "program": "our DFT code", "known_error": "In our tests on 74 crystals, 83 quadrupole couplings of various elements lay typically 10% from the measured ones, and within 25% four times in five, though small ones can be far off."}, "notes": ["The gradients are for atoms at rest. Vzz is the tensor's principal value of largest size. A coupling is the size of eQVzz/h, for the isotope's tabulated quadrupole moment Q (Stone, IAEA, INDC(NDS)-0833, 2021). A site's number counts its element's sites in the structure's order.", "Spin–orbit coupling is left out, which can move the gradients at and beside Ta. In our tests it moved some heavy elements' by next to nothing, and Bi's in Bi₂Se₃ by over half.", "The gradient at Ni is less sure than the known error says. In our repeats of gradients over 0.3 × 10²¹ V/m² that passed our other checks, our DFT code's and VASP's sizes differed by over a quarter at 17 of 48 sites of Ni and 12 of 44 of Ir, against 4% of all others."], "caution": "Some of these results are doubtful; see the notes after them.", "structure": {"cell": {"a": 5.118, "b": 3.608, "c": 7.044, "beta": 110.03}, "sites": [["Ta", "2e", 0.1886, 0.25, 0.4281], ["Ta", "2e", 0.1971, 0.25, 0.9185], ["Ni", "2e", 0.6548, 0.25, 0.2913], ["Ge", "2e", 0.6474, 0.25, 0.7861]], "relaxed_in": "r²SCAN", "starting_structure": "a calculated one from the Alexandria database"}, "values": {"sites": {"Ta1": {"Vzz_1e21_V_per_m2": -7.08, "asymmetry": 0.2, "isotope": "181Ta", "quadrupole_coupling_size_MHz": 543, "highest_NQR_line_MHz": 116}, "Ta2": {"Vzz_1e21_V_per_m2": -3.13, "asymmetry": 0.44, "isotope": "181Ta", "quadrupole_coupling_size_MHz": 240, "highest_NQR_line_MHz": 50.3}, "Ni": {"Vzz_1e21_V_per_m2": -1.82, "asymmetry": 0.71, "isotope": "61Ni", "quadrupole_coupling_size_MHz": 7.15, "highest_NQR_line_MHz": 3.86}, "Ge": {"Vzz_1e21_V_per_m2": 1.68, "asymmetry": 0.0, "Vzz_axis": "at 83° to its shortest bond (to Ni)", "isotope": "73Ge", "quadrupole_coupling_size_MHz": 7.97, "highest_NQR_line_MHz": 1.33}}}, "ground_state": {"method": "r²SCAN", "program": "our DFT code", "energy_above_hull_meV_per_atom": 64, "magnetic_order": "none"}, "notes_on_the_results": {"notes": ["By Löwdin's projections, Ge's p orbital along the axis of Vzz holds 1.11 electrons, and the two across it 1.11 each on average. These counts move charge from anions to cations, so they compare only between sites with like neighbours, and to about 0.03 electron. In our tests an imbalance of under 0.2 electron followed the gradient poorly.", "At Ta1, Ta2 and Ni, a coarser mesh of k-points may change the gradient by up to a quarter, or by 0.04 × 10²¹ V/m² where it is small."]}, "run_times": {"this_property": ["Our DFT code, r²SCAN single point with electric field gradients, 2 runs (8 atoms): 18 s (1,540 k-points) and 33 s (3,240 k-points) on 16 vCPUs (AMD EPYC).", "Our DFT code, r²SCAN single point (8 atoms, 700 k-points): 11 s on 16 vCPUs (AMD EPYC).", "Together these used 17 vCPU-minutes."]}}